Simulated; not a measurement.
{"formula": "KCuRuF6", "space_group": "C2", "property": "band gap", "method": {"name": "HSE06, without phonons or spin–orbit coupling", "program": "dft", "known_error": "In our tests on 44 magnetic insulators of 3d metals, HSE06 missed the measured gap, mostly an edge of absorption, by 0.7 eV on average, and was usually too wide."}, "notes": ["The least direct gap is taken within one spin.", "HSE06's band edges were sought on its k-mesh, at points where the ground state's bands lie at or near their edges, and where its own levels pointed to a narrower gap. So a place that symmetry doesn't fix is usually taken from those bands, and is only rough.", "An atomic sphere holds only a third to three quarters of a 4d or 5d ion's spin.", "Coordinates of k are in the reciprocal axes of the conventional cell.", "The remaining notes are on the crystal's structure and ground state.", "r²SCAN can choose the wrong magnetic order, or give one to a crystal that really has none."], "caution": "The crystal's structure or ground state is in some doubt; see the notes after the results.", "structure": {"cell": {"a": 5.593, "b": 8.99, "c": 5.693, "beta": 92.37}, "sites": [["K", "2a", 0, 0, 0], ["Cu", "2b", 0, 0.6849, 0.5], ["Ru", "2b", 0, 0.3458, 0.5], ["F", "4c", 0.1344, 0.5169, 0.6899], ["F", "4c", 0.1537, 0.2016, 0.7088], ["F", "4c", 0.1891, 0.8354, 0.6684]], "relaxed_in": "r²SCAN", "starting_structure": "a calculated one from the Alexandria database"}, "values": {"band_gap_eV": 2.25, "gap_type": "indirect, but nearly direct", "valence_top_at": "near k = (0.5, 0, −0.33)", "conduction_bottom_at": "zone-boundary point k = (0, 1, 0.5)", "least_direct_gap_eV": 2.26, "least_direct_gap_at": "near k = (0.5, 0, −0.33)", "sizes_of_the_largest_moments_within_atomic_spheres_μB": {"Cu": 0.82, "Ru": 0.64}}, "ground_state": {"method": "r²SCAN", "program": "dft", "energy_above_hull_meV_per_atom": 52, "band_gap_eV": 0.47, "magnetic_order": "ferromagnetic", "kind_of_order_is_decided_in_this_method": false}, "notes_on_the_results": {"notes": ["Both edges belong to the minority spin.", "The remaining notes are on the crystal's structure and ground state.", "The crystal's relaxation began in space group P312 with 9 atoms in the primitive cell, and didn't keep that symmetry.", "The magnetic order is undecided, since the lowest states are too close to rank with confidence.", "The ground state leaves out spin–orbit coupling, which is strong on Ru, and can change or remove the moments, and with them the order and any gap."]}, "run_times": {"this_property": ["HSE06 single point with band energies (9 atoms, 48 k-points, bands at 5 k-points, spin-polarised): 48 s on 16 vCPUs (Intel Xeon)."]}}